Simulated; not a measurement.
{"material": "amorphous As₃₁Ag₁₁S₅₈", "nominal_atomic_percent": {"Ag": 11.0, "As": 31.0, "S": 58.0}, "how_its_cells_were_made": "The learned potential PET-MAD-S 1.6 cooled 6 melts of about 100 atoms (starting temperature 1100 to 1200 K) at 12 to 14 K/ps, under 1 GPa and with its pressure corrected to DFT's, to 45% of their starting temperature, and then to 300 K in a few ps. VASP, in r²SCAN+rVV10 without spin, then relaxed each glass's atoms and volume at 0 K. The melts were cooled under a load, which was chosen to bring six trial glasses near their measured densities. So fast a quench leaves more disorder than a real glass has, and the composition may really crystallise or unmix.", "cell": "Number 3 of 6. One cell's values scatter about the glass's.", "atoms_in_the_cell": {"Ag": 11, "As": 31, "S": 58}, "structure": {"method": "A learned potential's quench, last relaxed in r²SCAN+rVV10 by our DFT code.", "cubic_cell_side_angstrom": 13.437, "positions_angstrom": {"Ag": [[3.83, 1.96, 4.96], [0.48, 9.28, 11.92], [7.09, 4.91, 1.05], [2.75, 11.54, 9.62], [3.15, 4.15, 1.56], [9.87, 4.1, 4.01], [1.55, 1.1, 6.68], [11.05, 11.4, 9.89], [9.48, 5.84, 6.45], [9.89, 9.62, 6.52], [5.81, 0.17, 1.88]], "As": [[11.8, 5.91, 13.13], [8.93, 0.24, 2.21], [0.66, 11.54, 5.89], [4.19, 7.4, 12.77], [1.98, 8.06, 2.26], [2.06, 0.21, 3.59], [0.52, 2.17, 3.17], [10.01, 0.16, 6.87], [1.41, 8.03, 6.68], [5.41, 2.49, 12.47], [5.95, 12.49, 11.16], [12.42, 6.07, 8.46], [6.68, 9.31, 2.95], [2.91, 1.32, 12.01], [3.13, 11.18, 6.02], [7.86, 3.96, 11.49], [12.34, 13.22, 12.94], [9.35, 7.91, 9.98], [3.64, 11.0, 2.36], [9.38, 6.86, 2.0], [12.52, 6.51, 3.11], [9.48, 1.12, 10.93], [0.2, 2.94, 11.98], [10.93, 11.35, 3.14], [7.49, 9.95, 8.08], [6.85, 2.39, 4.39], [2.63, 6.02, 10.19], [6.03, 3.93, 7.62], [6.26, 13.24, 7.76], [12.72, 4.16, 5.75], [3.18, 4.96, 6.63]], "S": [[10.19, 8.61, 11.98], [10.3, 12.69, 11.97], [11.94, 7.63, 11.54], [8.47, 12.82, 8.42], [4.01, 6.22, 8.43], [8.02, 5.59, 3.22], [0.27, 11.2, 10.28], [10.62, 3.65, 6.39], [9.0, 1.64, 3.99], [12.74, 7.44, 1.03], [11.76, 6.77, 6.43], [7.91, 5.89, 12.39], [2.57, 9.72, 0.81], [13.4, 9.39, 5.58], [3.47, 2.86, 7.35], [11.21, 0.08, 2.47], [8.03, 8.58, 1.3], [8.29, 7.89, 5.76], [11.69, 0.21, 8.5], [3.94, 11.89, 11.77], [0.6, 11.89, 3.63], [5.59, 0.81, 9.71], [5.72, 10.83, 1.44], [7.43, 2.45, 6.62], [3.19, 12.89, 7.49], [2.15, 3.57, 3.75], [10.74, 9.23, 8.82], [2.76, 8.16, 11.11], [3.69, 7.97, 3.81], [5.39, 3.13, 1.12], [8.67, 11.69, 3.29], [5.74, 0.46, 4.32], [2.92, 9.48, 7.55], [0.31, 4.29, 7.82], [5.58, 11.1, 8.35], [0.39, 13.02, 11.21], [10.65, 7.79, 3.66], [0.53, 7.74, 8.78], [12.68, 11.09, 0.32], [8.89, 4.12, 9.38], [6.53, 0.56, 12.9], [7.81, 5.46, 8.28], [2.64, 6.47, 0.8], [13.1, 1.82, 5.31], [5.36, 5.1, 5.81], [5.35, 7.46, 2.73], [1.89, 2.66, 10.46], [11.29, 1.83, 9.68], [7.43, 9.14, 10.18], [11.76, 4.56, 2.38], [0.29, 5.16, 12.07], [1.71, 2.31, 0.22], [6.59, 8.2, 6.83], [4.36, 5.45, 11.65], [10.92, 11.78, 6.03], [3.02, 13.06, 1.55], [9.68, 2.86, 12.4], [10.84, 10.5, 0.94]]}}, "density": {"method": "The volume that VASP's r²SCAN+rVV10 gave after the learned potential's quench.", "known_error": "It was about 4% under the measured density in 32 chalcogenide glasses and films.", "g_per_cm3": 3.67}, "thermal_conductivity": {"method": "Calculated by the harmonic theory of Allen and Feldman, in r²SCAN+rVV10 without spin, by our plane-wave PAW DFT code. That relaxed the cell's atoms again at its volume, to 0.003 eV/Å, and found its force constants by perturbation theory, at 420 eV and Γ. They were interpolated to 4×4×4 wavevectors. The long-ranged forces of the Born charges are left out in this cell, where the filled and empty levels at that k-point, which may be a defect's, lie within 0.5 eV, and the levels there are smeared by 0.05 eV. A mode's diffusivity sums its couplings to the others by the heat flux, and we gave that sum's delta function a Gaussian's standard deviation of 0.54 meV, which is four spacings of the lower half of the modes. The modes have Bose–Einstein statistics, and the structure is frozen at every temperature. Anharmonicity, the long free paths of sound waves, any electrons' heat and a film's interfaces are left out.", "known_error": "It usually reads low, and it failed its check on changes. For about 35 chalcogenide glasses and films at room temperature, it gave a median of about 0.75 of the measured value, and 0.6 to 1.15 for eight in ten. Most bulk selenides read about 0.7, as did Ge₂Sb₂Te₅, the best-measured film, while one laboratory's films and two Te-rich glasses mostly read high. It followed the changes among bulk Ge–Ga–Se glasses, but among like tellurides it did worse than assuming none. Other temperatures are unchecked, and many such glasses soften or crystallise below 600 K.", "at_300_k_w_per_m_k": 0.184, "along_x_y_and_z_at_300_k_w_per_m_k": [0.191, 0.19, 0.17], "by_temperature_w_per_m_k": {"100 K": 0.155, "150 K": 0.17, "200 K": 0.178, "250 K": 0.182, "300 K": 0.184, "400 K": 0.187, "500 K": 0.188, "600 K": 0.189}}, "run_times": ["r²SCAN+rVV10 relaxation, perturbation theory and Allen–Feldman sums in our DFT code (100 atoms): 731 s on 16 vCPUs (AMD EPYC)."]}